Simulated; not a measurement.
{"formula": "Ge2Sb2Se5", "space_group": "P-3m1", "property": "Seebeck coefficient against doping and temperature", "of": {"carriers": "electrons"}, "method": {"name": "Boltzmann equation at a constant relaxation time, on HSE06's bands with spin–orbit coupling, as our own script fitted them to its levels and r²SCAN's", "program": "The DFT code and BoltzTraP2 26.3.1", "known_error": "In our tests on five undoped semimetals at 300 K, it had the wrong sign in two, and missed the measured coefficients by 8 to 79 μV/K, while it gave another, Fe₂VAl, a false gap of about 1 eV. In later tests with the DFT code on ScAs and WSi₂, whose bands overlap by over 1 eV, it had the right signs, and missed their small coefficients by up to 7 μV/K. In our tests on 16 doped crystals with gaps under 1 eV in r²SCAN, it missed 66 measured coefficients by 20 μV/K in the median, and nine in ten by under 70. Our checks add no k-points between the lines that a note describes, so a value can occasionally be off by several times what they show, above all where many bands cross near an edge, as in a supercell."}, "notes": ["Each mass is that of one parabolic band with as many electrons and the same conductivity or Seebeck coefficient. Those are of the electrons alone, and count the undoped crystal's own among them.", "The values without an axis are for grains of all orientations side by side.", "While one sign of carrier conducts, the coefficient depends on how the relaxation time changes with energy, and not on its length. The second set of values has scattering in proportion to the density of states, which in doped crystals missed measurements by more, nearly always falling short, and sometimes had the wrong sign. Among undoped semimetals it had the measured sign in CoSi, NbP, NbAs, TaAs and ScAs, but on r²SCAN's bands not in Fe₂VAl.", "Doping only moves the Fermi level in the static crystal's bands, which is crude at 10²¹ per cm³. Phonon drag and polarons are left out, and whether the crystal can be so doped or so heated isn't calculated."], "caution": "Some of these results are doubtful; see the notes after them.", "structure": {"cell": {"a": 3.948, "c": 16.946}, "sites": [["Ge", "2c", 0, 0, 0.3393], ["Sb", "2d", "1/3", "2/3", 0.1129], ["Se", "1a", 0, 0, 0], ["Se", "2d", "1/3", "2/3", 0.4145], ["Se", "2d", "1/3", "2/3", 0.7929]], "relaxed_in": "r²SCAN+rVV10", "starting_structure": "a calculated one from the Alexandria database"}, "values": {"net_doping_per_cm3": [1e+18, 1e+19, 1e+20, 1e+21], "seebeck_coefficient_microvolt_per_K": {"300 K": [8, -17, -94, -29], "600 K": [-11, -19, -83, -57], "900 K": [-25, -29, -63, -77]}, "seebeck_coefficient_with_scattering_by_density_of_states_microvolt_per_K": {"300 K": [30, 23, -36, -20], "600 K": [13, 12, -7, -18], "900 K": [15, 14, 5, -18]}, "seebeck_coefficient_by_axis_microvolt_per_K": {"a": {"300 K": [36, 11, -96, -38], "600 K": [9, 0, -78, -69], "900 K": [-17, -21, -60, -89]}, "c": {"300 K": [-69, -87, -90, 9], "600 K": [-71, -76, -96, -2], "900 K": [-57, -59, -73, -20]}}, "conductivity_over_relaxation_time_1e18_per_ohm_m_s": {"300 K": [5.2, 5.2, 10, 49], "600 K": [10, 11, 12, 46], "900 K": [15, 16, 17, 43]}, "conductivity_over_relaxation_time_by_axis_1e18_per_ohm_m_s": {"a": {"300 K": [5.7, 5.5, 9.6, 60], "600 K": [12, 12, 13, 57], "900 K": [18, 18, 19, 53]}, "c": {"300 K": [4.2, 4.5, 11, 28], "600 K": [7.7, 7.9, 11, 25], "900 K": [10, 10, 12, 22]}}, "undoped_seebeck_coefficient_microvolt_per_K": {"300 K": 11, "600 K": -10, "900 K": -25}, "undoped_seebeck_coefficient_with_scattering_by_density_of_states_microvolt_per_K": {"300 K": 30, "600 K": 14, "900 K": 15}, "undoped_seebeck_coefficient_by_axis_microvolt_per_K": {"a": {"300 K": 39, "600 K": 10, "900 K": -16}, "c": {"300 K": -66, "600 K": -71, "900 K": -57}}, "undoped_conductivity_over_relaxation_time_1e18_per_ohm_m_s": {"300 K": 5.2, "600 K": 10, "900 K": 15}, "undoped_conductivity_over_relaxation_time_by_axis_1e18_per_ohm_m_s": {"a": {"300 K": 5.7, "600 K": 12, "900 K": 18}, "c": {"300 K": 4.2, "600 K": 7.7, "900 K": 10}}, "undoped_carriers_of_each_sign_per_cm3": {"300 K": 2e+19, "600 K": 5.9e+19, "900 K": 1.2e+20}, "fermi_level_above_the_conduction_band_bottom_eV": {"300 K": [0.0, 0.01, 0.06, 0.26], "600 K": [-0.01, 0.0, 0.04, 0.25], "900 K": [-0.02, -0.01, 0.02, 0.23]}, "conductivity_mass_in_electron_masses": {"300 K": [0.27, 0.27, 0.3, 0.57], "600 K": [0.35, 0.35, 0.37, 0.61], "900 K": [0.45, 0.45, 0.46, 0.67]}, "seebeck_mass_in_electron_masses": {"300 K": [0.94, 0.93, 0.9, 0.96], "600 K": [0.96, 0.96, 0.98, 0.98], "900 K": [1.0, 1.0, 1.0, 0.97]}, "highest_power_factor_over_relaxation_time_1e10_W_per_m_K2_s": {"300 K": 9.7, "600 K": 23, "900 K": 29}, "doping_at_that_power_factor_per_cm3": {"300 K": 2e+20, "600 K": 4e+20, "900 K": 7e+20}, "seebeck_coefficient_at_that_power_factor_microvolt_per_K": {"300 K": -81, "600 K": -94, "900 K": -93}, "with_a_coefficient_of_at_least_100_microvolt_per_K": {"highest_power_factor_over_relaxation_time_1e10_W_per_m_K2_s": {"600 K": 22, "900 K": 27}, "doping_at_that_power_factor_per_cm3": {"600 K": 3e+20, "900 K": 5e+20}, "seebeck_coefficient_at_that_power_factor_microvolt_per_K": {"600 K": -100, "900 K": -100}}, "overlap_of_these_bands_eV": 0.03}, "ground_state": {"method": "r²SCAN+rVV10", "program": "dft", "energy_above_hull_meV_per_atom": 65, "magnetic_order": "none"}, "notes_on_the_results": {"notes": ["The bands are r²SCAN's, corrected by a fit to HSE06's own levels at 35 k-points. Near the edges the fit misses a point that is left out of it by about 7 meV, on average.", "The bands have an overlap of 0.03 eV, against an overlap of 0.07 eV in r²SCAN with spin–orbit coupling. A narrow gap or an overlap can change much with the method, and these results with it. HSE06 was made self-consistent on a thin k-mesh, which can widen a narrow gap by about 0.05 eV.", "The sums count the calculated bands' states within 1.2 eV of the band edges, with BoltzTraP2's limit on the Fermi function's argument (fd._FD_XMAX) set to 60. For the second set, our script finds the mean squared velocity at each energy in bins of 0.005 meV, on up to eight randomly shifted k-meshes.", "BoltzTraP2 interpolated the bands from 2,721 k-points that symmetry leaves distinct, and misses further points near the edges by about 1 meV. The crystal's lattice planes lie up to 16.9 Å apart, so each k-point near a band edge was put on a line of 16 across the zone, at right angles to those planes. As a check, the sums were repeated with lines of half as many, and with a Fourier series that is smoother from one line to the next, and on a coarser mesh of the interpolated bands, each time with other random shifts. That changes the given tables of Seebeck coefficients and conductivities by 1% or less, with a coefficient's size taken as at least 86 μV/K and at most 500.", "If the real crystal has a gap, even HSE06 may leave it too narrow or closed, since the structure was relaxed without one, which can move the bonds that set it.", "The undoped crystal's own electrons and holes change the coefficient by 10 μV/K or more up to 10²⁰ per cm³ at 300 K, up to 10²⁰ at 600 K and up to 10²⁰ at 900 K, and the second set's often at heavier doping and lower temperature too. Those values, of which some even have their sign reversed, hang on the overlap, and on giving electrons and holes the same relaxation time.", "The undoped values hang on the overlap, and the coefficient above all on the assumption that electrons and holes have the same relaxation time. At 600 and 900 K the two sets disagree even in its sign, so the bands alone don't settle it.", "The highest power factor is sought among the dopings of 10¹⁷ to 10²¹ per cm³ that give the coefficient the carriers' own sign, and leave the Fermi level within 0.5 eV of the overlap. At 300, 600 and 900 K its coefficient is under 100 μV/K in size, so the carriers' own conduction of heat would leave a poor thermoelectric.", "The remaining notes are on the crystal's structure and ground state.", "Another structure of this formula, one from OQMD in space group P-3m1 too but with its atoms arranged differently, lies 22 meV per atom below the crystal.", "The ground state's bands, in r²SCAN+rVV10, touch or overlap only slightly, and that functional can close a real gap."]}, "run_times": {"this_property": ["r²SCAN single point, 2 runs (9 atoms): 7 s (72 k-points) and 10 s (225 k-points) on 4 vCPUs (AMD EPYC).", "r²SCAN single point with band energies, 2 runs (9 atoms, 144 k-points): 10 s (bands at 97 k-points) and 25 s (bands at 341 k-points) on 16 vCPUs (AMD EPYC).", "r²SCAN single point with band energies, 2 runs (9 atoms, 144 k-points): 15 s (bands at 50 k-points) and 17 s (bands at 49 k-points) on 4 vCPUs (AMD EPYC).", "r²SCAN+SOC single point with band energies, 10 runs (9 atoms, 144 k-points): from 13 s (bands at 5 k-points) to 30 s (bands at 103 k-points) on 16 vCPUs, summing to 3.7 min.", "Gaussian-process model of a hybrid's correction to the bands, 3 runs: 2 s each on 4 vCPUs (AMD EPYC), summing to 6 s.", "HSE06+SOC single point with band energies, 3 runs (9 atoms, 25 k-points, light settings): from 2.3 min (bands at 9 k-points) to 2.4 min (bands at 12 k-points) on 16 vCPUs (AMD EPYC), summing to 7.0 min.", "r²SCAN+SOC single point with band energies, 22 runs (9 atoms, 144 k-points): from 48 s to 3.8 min (both of those: bands at 106 k-points) on 16 vCPUs (Intel Xeon), summing to 30 min.", "BoltzTraP2, band interpolation and Boltzmann transport, 4 runs (9 atoms, 6 bands): from 72 s (1,369 irreducible k-points) to 2.7 min (2,721 irreducible k-points) on 4 vCPUs (Intel Xeon), summing to 8.1 min.", "Together these used 12 vCPU-hours."]}}